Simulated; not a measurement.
{"film": "amorphous SiO₂", "guest": "Ti", "charge": "0", "method": "Plane-wave PAW DFT in our DFT code, at Γ, in fixed periodic cells with one added atom of the guest. Many starts were proposed by a learned potential, and r²SCAN found every structure here, with a cutoff of 330 eV, coarse grids and a held total spin. Energies are single points at those structures, with a free spin and the program's search for lower electronic states, in r²SCAN, r²SCAN+rVV10 and PBEsol at 570 eV, and in HSE06 and DD-PBE0 at 510 eV. (The cutoffs are smooth, and the program's warnings quote their upper ends, 10% higher.) Another method may prefer another site, spin or path than r²SCAN's. DD-PBE0 is PBE0 with 1/ε∞ of exact exchange, here 0.47. A full shell with a wide gap was tested for a magnetic state only in r²SCAN. There is no spin–orbit coupling, and no thermal or zero-point term. A cell's highest filled and lowest empty Kohn–Sham levels are given where they lie at the guest, shifted for its images, which can put them outside the gap.", "cells": "The film is modelled by 6 periodic cells, with no surface, which were chosen from 12 for a low energy, a wide gap and few dangling bonds. First the learned potential PET-MAD-S 1.6 quenched them from the melt at a median rate of about 80 K/ps, with springs to keep hot anions from pairing. r²SCAN, in an earlier build of our DFT code, then aged each by keeping whichever of over 100 local disturbances lowered it, and r²SCAN+rVV10 relaxed it to zero stress. This record uses 4 of them.", "check_against_measurements": "This film and charge haven't been checked. In the method's main check, which it missed, singly charged ions' barriers in SiO₂ and As₂Se₃ were about a quarter too low. Six looser comparisons were from 56% too low to 31% too high, and four disputed or doubtful measurements were missed by factors of 2 to 9.", "known_errors": "Cells' barriers scatter by a median 21% of their mean. A missed chain leaves a barrier too high, and a missed site too low. Searched twice as hard from another seed, 11 barriers under 2.8 eV moved by a mean of 7% (37% at worst). Higher ones are usually too high: 11 moved by a mean of 12% (39% at worst), mostly downwards. The RPA, at r²SCAN's structures, differed from 113 full shells' barriers by a mean of 4%, and VASP's r²SCAN from 14 barriers by 1%. In cells four times as large, 9 barriers at charge +1 moved by a mean of 1.4%, and 3 other saddles weren't found again. Real films have rarer and deeper traps, and other defects, than a few small cells do.", "film_alone": {"atoms_in_a_cell": {"O": 72, "Si": 36}, "density_g_per_cm3": 2.24, "r²SCAN_permittivity_at_Γ_as_a_median_of_three_cells": {"static": 3.82, "optical": 2.14}, "gap_at_Γ_eV": {"r²SCAN": 6.39, "r²SCAN+rVV10": 6.27, "PBEsol": 5.66, "HSE06": 7.5, "DD-PBE0": 10.58}}, "definitions": "A cell's barrier is the highest top on the lowest chain of hops found that takes the guest from its lowest site to a site at least 10 Å away, and counts from the lowest site. The search, in r²SCAN, pulled the guest from the low sites in many directions, ran elastic bands between some of them, converged the saddles that mattered, and relaxed to both sides of each. The other methods were run only at the first site and r²SCAN's one or two highest tops, so they can miss their own highest. It's that atom's own barrier, with no field and no other defect. The charge is the whole cell's, and the barrier has no correction for its images. The film's strain energy is that of its atoms as they stand, with the guest taken away, over the untouched film. Its lasting change compares the last site with the first, each emptied and relaxed. Two of the film's atoms count as bonded up to 0.33 Å over their covalent radii's sum, unless both are Si, Ge, B or P and they share two or more N, O or C neighbours. A bond is listed as broken or made only if their distance also changes by over 0.5 Å, and a metal's contacts with metals, Si or Ge aren't listed.", "this_charge's_mean_energy_over_the_stablest_at_mid-gap_eV": {"r²SCAN": 0.89, "HSE06": 1.24}, "methods_spread_percent_of_r²SCAN's": 6, "methods_agree_on_the_cells'_order": false, "rates": {"about": "log₁₀ of the rate a second of such a move, from each method's mean barrier, with an assumed prefactor of 10¹³ a second, no field, and the film and the charge unchanged. An error of 0.2 eV is 1.5 powers of ten at 400 °C.", "100 °C": {"r²SCAN": -27.1, "r²SCAN+rVV10": -26.7, "PBEsol": -25.8, "HSE06": -27.4, "DD-PBE0": -28.2, "r²SCAN's_slowest_and_fastest_cells": [-31.0, -23.5]}, "400 °C": {"r²SCAN": -9.2, "r²SCAN+rVV10": -9.0, "PBEsol": -8.5, "HSE06": -9.4, "DD-PBE0": -9.8, "r²SCAN's_slowest_and_fastest_cells": [-11.4, -7.2]}}, "by_cell": {"cell 1": {"search": "11 paths that a learned potential proposed, 789 pulls (158 of them drawing together atoms of the film that had lost a bond) and 23 bands met 408 sites and 72 converged saddles, in 32,049 force calls, of which the last 7,017 gained little or nothing.", "r²SCAN": {"lowest_site": {"film's_bonds_changed": {"broken": {"Si–O": 3}, "made": {"Si–O": 1, "Si–Si": 1}}, "neighbours_Å": "O 1.88, O 1.91, O 2.36", "cell's_moment_μB": 2.0, "guest's_Hirshfeld_moment_μB": 1.8, "highest_filled_level": {"over_the_film's_valence_edge_eV": 4.26, "share_on_the_guest": 0.87}, "lowest_empty_level": {"over_the_film's_valence_edge_eV": 6.13, "share_on_the_guest": 0.74}, "film's_strain_energy_eV": 8.22, "atoms_within_3.6_Å_of_the_guest_xyz": "O -0.90 1.25 1.08; O 0.59 -1.73 0.55; O 0.42 0.06 -2.32; Si -0.28 -2.96 1.10; O -0.54 -2.35 -2.09; Si -1.56 2.69 1.29; Si 0.26 -1.41 -3.11; O -1.71 -2.46 1.66"}, "highest_top": {"distance_from_the_lowest_site_Å": 8.1, "film's_bonds_changed_since_then": {"broken": {"Si–O": 2, "Si–Si": 1}, "made": {"Si–O": 3}}, "neighbours_Å": "O 1.89, O 2.34, Si 2.56", "guest's_Bader_charge_e": 1.26, "cell's_moment_μB": 2.0, "guest's_Hirshfeld_moment_μB": 1.8, "highest_filled_level": {"over_the_film's_valence_edge_eV": 4.4, "share_on_the_guest": 0.85}, "lowest_empty_level": {"over_the_film's_valence_edge_eV": 5.69, "share_on_the_guest": 0.78}, "film's_strain_energy_eV": 6.47, "atoms_within_3.6_Å_of_the_guest_xyz": "O -1.45 0.36 -1.16; O 1.50 -1.80 -0.05; Si 1.17 0.84 -2.11; Si -2.55 1.20 -0.37; Si 1.28 -1.98 -1.69; O -2.68 0.43 1.06; O -0.26 -2.36 -1.84; O 1.76 -0.69 -2.54; O -2.07 2.71 -0.08; O 1.27 3.29 0.06"}, "hops": [{"top_eV": 2.19, "top_is": "the highest point of a pull or a band, as no saddle converged", "neighbours_at_the_top_Å": "O 1.85, O 1.88, Si 2.53", "next_site_eV": 0.4, "neighbours_there_Å": "O 1.83, O 2.24, O 2.28, Si 2.56", "guest_moves_Å": 3.7, "film's_largest_move_Å": 1.9, "lesser_sites_passed": 6}, {"top_eV": 2.24, "top_is": "the highest point of a pull or a band, as no saddle converged", "neighbours_at_the_top_Å": "O 1.84, O 2.50, O 2.56, O 2.60, Si 2.62", "next_site_eV": 0.37, "neighbours_there_Å": "O 1.87, O 2.32, O 2.33, O 2.54, Si 2.56", "guest_moves_Å": 0.4, "film's_largest_move_Å": 0.2}, {"top_eV": 2.13, "neighbours_at_the_top_Å": "O 1.98, O 2.20, O 2.29, O 2.34, Si 2.42, O 2.45", "next_site_eV": 1.35, "neighbours_there_Å": "O 1.88, O 2.32, O 2.47, Si 2.59", "guest_moves_Å": 3.4, "film's_largest_move_Å": 1.2, "lesser_sites_passed": 2}, {"top_eV": 2.87, "neighbours_at_the_top_Å": "O 2.06, O 2.34, O 2.38, O 2.40, Si 2.58, O 2.79", "next_site_eV": 1.75, "neighbours_there_Å": "O 1.97, O 2.27, O 2.28, O 2.37, Si 2.51", "guest_moves_Å": 2.9, "film's_largest_move_Å": 2.3, "lesser_sites_passed": 4}, {"neighbours_at_the_top_Å": "O 1.89, O 2.34, Si 2.56", "next_site_eV": 2.03, "neighbours_there_Å": "O 1.97, O 2.19, O 2.30, Si 2.55, O 2.66", "guest_moves_Å": 3.7, "film's_largest_move_Å": 1.7, "lesser_sites_passed": 2}, {"top_eV": 2.9, "neighbours_at_the_top_Å": "O 1.86, O 2.16, O 2.30, O 2.74, Si 3.18", "next_site_eV": 2.3, "neighbours_there_Å": "O 1.88, O 2.18, O 2.25, O 2.51", "guest_moves_Å": 2.6, "film's_largest_move_Å": 1.1, "lesser_sites_passed": 2}], "film's_bonds_changed_at_the_end": {"broken": {"Si–O": 2, "Si–Si": 1}, "made": {"Si–O": 3, "Si–Si": 1}}, "lasting_change_in_the_film_eV": -8.65}}, "cell 2": {"search": "11 paths that a learned potential proposed, 806 pulls (47 of them drawing together atoms of the film that had lost a bond) and 37 bands met 345 sites and 61 converged saddles, in 31,849 force calls, of which the last 7,344 gained little or nothing.", "r²SCAN": {"lowest_site": {"film's_bonds_changed": {"broken": {"Si–O": 2}}, "neighbours_Å": "O 1.86, O 1.89, O 2.14, Si 2.42", "guest's_Bader_charge_e": 1.73, "cell's_moment_μB": 2.0, "guest's_Hirshfeld_moment_μB": 1.19, "highest_filled_level": {"over_the_film's_valence_edge_eV": 4.1, "share_on_the_guest": 0.34}, "lowest_empty_level": {"over_the_film's_valence_edge_eV": 5.57, "share_on_the_guest": 0.76}, "film's_strain_energy_eV": 9.09, "atoms_within_3.6_Å_of_the_guest_xyz": "O 0.85 -1.41 0.86; O -0.62 1.57 0.84; O -1.91 -0.73 -0.64; Si 1.06 0.39 -2.14; Si -1.94 2.39 0.45; Si 1.96 -1.42 1.99; Si -2.67 0.40 -1.66; O -2.46 1.85 -1.02; O 2.64 0.08 2.08; Si -2.68 -2.08 -0.03; O -1.77 -2.90 1.03"}, "highest_top": {"distance_from_the_lowest_site_Å": 7.1, "film's_bonds_changed_since_then": {"broken": {"Si–O": 1}, "made": {"Si–O": 2, "Si–Si": 1}}, "neighbours_Å": "O 1.76, O 2.25, O 2.56, O 2.75", "guest's_Bader_charge_e": 1.43, "cell's_moment_μB": 2.0, "guest's_Hirshfeld_moment_μB": 1.77, "highest_filled_level": {"over_the_film's_valence_edge_eV": 3.87, "share_on_the_guest": 0.74}, "lowest_empty_level": {"over_the_film's_valence_edge_eV": 5.18, "share_on_the_guest": 0.83}, "film's_strain_energy_eV": 8.34, "atoms_within_3.6_Å_of_the_guest_xyz": "O 0.96 -0.47 1.40; O -1.38 -1.17 -1.33; O -2.47 0.65 -0.07; O 1.05 -1.82 -1.76; Si -0.41 -2.52 -1.45; O -1.07 2.74 0.09; Si -2.53 -0.02 -1.56; Si 1.00 -1.73 2.59; O -0.32 -3.31 -0.06; Si -2.57 2.21 0.42; O -2.02 1.17 -2.51; O 1.76 -2.76 1.40"}, "hops": [{"top_eV": 1.57, "neighbours_at_the_top_Å": "O 1.88, O 2.04, O 2.21, O 2.38", "next_site_eV": 1.27, "neighbours_there_Å": "O 1.91, O 2.13, O 2.15, O 2.24, O 2.65", "guest_moves_Å": 2.3, "film's_largest_move_Å": 1.5, "lesser_sites_passed": 2}, {"top_eV": 2.01, "neighbours_at_the_top_Å": "O 1.92, O 2.05, O 2.12, O 2.58, O 2.67", "next_site_eV": 1.2, "neighbours_there_Å": "O 1.89, O 1.91, O 2.08, O 2.69", "guest_moves_Å": 0.6, "film's_largest_move_Å": 1.5}, {"top_eV": 1.87, "neighbours_at_the_top_Å": "O 1.94, O 2.16, O 2.24, O 2.33, Si 2.52, O 2.54, O 2.81", "next_site_eV": 0.9, "neighbours_there_Å": "O 1.85, O 1.88, Si 2.61", "guest_moves_Å": 1.6, "film's_largest_move_Å": 1.8, "lesser_sites_passed": 2}, {"top_eV": 3.24, "neighbours_at_the_top_Å": "O 2.14, O 2.31, O 2.43, O 2.52", "next_site_eV": 1.36, "neighbours_there_Å": "O 1.87, O 2.25, O 2.40, Si 2.56", "guest_moves_Å": 2.7, "film's_largest_move_Å": 2.0, "lesser_sites_passed": 4}, {"top_eV": 3.26, "neighbours_at_the_top_Å": "O 1.76, O 2.25, O 2.56, O 2.75", "next_site_eV": 1.46, "neighbours_there_Å": "O 1.91, O 1.92, O 2.50, O 2.50", "guest_moves_Å": 4.0, "film's_largest_move_Å": 1.0, "lesser_sites_passed": 3}, {"top_eV": 2.9, "neighbours_at_the_top_Å": "O 1.81, O 2.27, O 2.42", "next_site_eV": 2.78, "neighbours_there_Å": "O 1.79, O 2.29, O 2.30, O 2.42", "guest_moves_Å": 1.6, "film's_largest_move_Å": 1.3, "lesser_sites_passed": 1}], "film's_bonds_changed_at_the_end": {"broken": {"Si–O": 2}, "made": {"Si–O": 3, "Si–Si": 1}}, "lasting_change_in_the_film_eV": 6.74}}, "cell 3": {"search": "8 paths that a learned potential proposed, 644 pulls (73 of them drawing together atoms of the film that had lost a bond) and 25 bands met 338 sites and 49 converged saddles, in 27,673 force calls, of which the last 7,602 gained little or nothing.", "r²SCAN": {"lowest_site": {"film's_bonds_changed": {"broken": {"Si–O": 2}}, "neighbours_Å": "O 1.87, O 1.89, O 2.19, O 2.29", "guest's_Bader_charge_e": 1.78, "cell's_moment_μB": 2.0, "guest's_Hirshfeld_moment_μB": 1.31, "highest_filled_level": {"over_the_film's_valence_edge_eV": 3.73, "share_on_the_guest": 0.83}, "lowest_empty_level": {"over_the_film's_valence_edge_eV": 5.25, "share_on_the_guest": 0.3}, "film's_strain_energy_eV": 9.88, "atoms_within_3.6_Å_of_the_guest_xyz": "O 1.45 -0.56 -1.04; O -1.22 -1.34 0.53; O -0.16 0.72 2.06; O -0.35 2.01 -1.03; Si 1.46 1.39 1.86; O -0.99 0.42 -2.89; Si 0.95 2.94 -0.50; Si 2.31 -1.90 -0.95; O 1.05 2.84 1.09; O 1.84 -2.71 0.39; Si -2.06 -1.95 1.75; Si -0.84 2.02 -2.62; O 2.21 2.31 -1.28; Si -0.61 -0.03 3.46"}, "highest_top": {"distance_from_the_lowest_site_Å": 9.1, "film's_bonds_changed_since_then": {"made": {"Si–O": 2}}, "neighbours_Å": "O 2.14, O 2.22, O 2.29, O 2.32", "guest's_Bader_charge_e": 1.24, "cell's_moment_μB": 2.0, "guest's_Hirshfeld_moment_μB": 1.83, "lowest_empty_level": {"over_the_film's_valence_edge_eV": 5.5, "share_on_the_guest": 0.75}, "film's_strain_energy_eV": 3.35, "atoms_within_3.6_Å_of_the_guest_xyz": "O 1.14 1.55 0.95; O -0.48 0.92 -1.97; O -1.73 -1.50 -0.10; O 0.26 -1.40 -1.83; Si -0.52 -2.54 -0.77; Si -0.44 2.07 1.82; Si -0.21 -0.38 -2.98; O -1.99 2.37 1.20; Si -0.27 2.53 -2.29; O -1.02 3.23 -1.06; Si 2.70 2.04 1.12"}, "hops": [{"top_eV": 2.3, "neighbours_at_the_top_Å": "O 1.87, O 2.06, O 2.24, O 2.35, Si 2.37, O 2.53", "next_site_eV": 0.49, "neighbours_there_Å": "O 1.89, O 2.30, O 2.30, O 2.37, Si 2.39", "guest_moves_Å": 1.7, "film's_largest_move_Å": 2.1, "lesser_sites_passed": 2}, {"top_eV": 2.64, "neighbours_at_the_top_Å": "O 2.25, O 2.34", "next_site_eV": 0.41, "neighbours_there_Å": "O 1.88, O 2.30, Si 2.64, O 2.76", "guest_moves_Å": 6.0, "film's_largest_move_Å": 1.5, "lesser_sites_passed": 4}, {"top_eV": 2.78, "top_is": "the highest point of a pull or a band, as no saddle converged", "neighbours_at_the_top_Å": "O 2.14, O 2.22, O 2.29, O 2.32", "next_site_eV": 1.29, "neighbours_there_Å": "O 1.88, O 2.27, O 2.48, Si 2.56, O 2.70", "guest_moves_Å": 4.4, "film's_largest_move_Å": 1.5, "lesser_sites_passed": 2}, {"top_eV": 2.4, "neighbours_at_the_top_Å": "O 1.92, O 2.12, Si 2.35, O 2.67", "next_site_eV": 1.51, "neighbours_there_Å": "O 1.83, O 1.84, Si 2.52", "guest_moves_Å": 1.7, "film's_largest_move_Å": 1.6}, {"top_eV": 1.8, "neighbours_at_the_top_Å": "O 1.86, O 1.97, O 2.42, Si 2.60", "next_site_eV": 1.23, "neighbours_there_Å": "O 1.85, O 2.26, O 2.39, Si 2.45", "guest_moves_Å": 1.1, "film's_largest_move_Å": 1.2}, {"top_eV": 1.76, "neighbours_at_the_top_Å": "O 1.85, O 2.47, Si 2.55", "next_site_eV": 0.93, "neighbours_there_Å": "O 1.88, O 2.25, O 2.26, Si 2.41, O 2.53", "guest_moves_Å": 2.8, "film's_largest_move_Å": 1.2}], "film's_bonds_changed_at_the_end": {"broken": {"Si–O": 1}, "made": {"Si–O": 2}}, "lasting_change_in_the_film_eV": 0.0}}, "cell 4": {"search": "10 paths that a learned potential proposed, 784 pulls (157 of them drawing together atoms of the film that had lost a bond) and 24 bands met 399 sites and 64 converged saddles, in 31,586 force calls, of which the last 3,937 gained little or nothing.", "r²SCAN": {"lowest_site": {"film's_bonds_changed": {"broken": {"Si–O": 1}}, "neighbours_Å": "O 1.89, O 2.35, O 2.46, O 2.49, Si 2.56, O 2.64", "guest's_Bader_charge_e": 1.41, "cell's_moment_μB": 2.0, "guest's_Hirshfeld_moment_μB": 1.66, "highest_filled_level": {"over_the_film's_valence_edge_eV": 4.7, "share_on_the_guest": 0.76}, "lowest_empty_level": {"over_the_film's_valence_edge_eV": 6.29, "share_on_the_guest": 0.52}, "film's_strain_energy_eV": 6.25, "atoms_within_3.6_Å_of_the_guest_xyz": "O 1.18 1.23 -0.81; O 1.67 -0.43 1.59; O -0.70 -1.29 1.97; O -2.19 0.53 1.05; Si 0.43 -1.48 -2.04; O -1.91 1.11 -1.44; Si 0.63 -0.82 2.78; Si -2.28 -0.91 1.86; Si 1.01 2.33 -1.94; Si -3.05 1.01 -0.29; O 2.04 -1.98 -2.12; O 0.48 -0.62 -3.48"}, "highest_top": {"distance_from_the_lowest_site_Å": 7.5, "film's_bonds_changed_since_then": {"broken": {"Si–O": 2}, "made": {"Si–O": 1}}, "neighbours_Å": "O 2.02, O 2.18, O 2.29, O 2.43, O 2.45", "guest's_Bader_charge_e": 1.6, "cell's_moment_μB": 2.0, "guest's_Hirshfeld_moment_μB": 1.74, "highest_filled_level": {"over_the_film's_valence_edge_eV": 4.11, "share_on_the_guest": 0.82}, "lowest_empty_level": {"over_the_film's_valence_edge_eV": 5.49, "share_on_the_guest": 0.8}, "film's_strain_energy_eV": 9.62, "atoms_within_3.6_Å_of_the_guest_xyz": "O 0.89 -1.28 -1.29; O -0.36 -1.70 1.31; O -1.56 0.75 -1.50; O 1.17 2.12 -0.21; O 0.83 1.09 2.02; Si 1.96 1.97 1.24; Si -0.03 -2.30 -2.07; Si -0.94 0.29 -2.95; O -3.05 -0.71 0.11; O 0.57 0.88 -3.10; Si -0.04 -3.23 0.68; O 3.00 -1.29 0.52; Si -1.00 -1.44 2.82; Si -3.16 0.49 -0.89; O -1.17 0.14 3.14; O -0.99 -1.31 -2.99; O -0.58 -3.27 -0.84; Si -0.39 1.54 3.04"}, "hops": [{"top_eV": 2.08, "neighbours_at_the_top_Å": "O 2.17, O 2.19, O 2.36, Si 2.40, O 2.67", "next_site_eV": 0.52, "neighbours_there_Å": "O 2.02, O 2.23, O 2.33, O 2.41, Si 2.55", "guest_moves_Å": 2.3, "film's_largest_move_Å": 1.2, "lesser_sites_passed": 2}, {"top_eV": 2.48, "neighbours_at_the_top_Å": "O 1.94, O 2.20, O 2.22, O 2.22, O 2.41", "next_site_eV": 1.19, "neighbours_there_Å": "O 1.86, O 2.11, O 2.11, O 2.12, O 2.81", "guest_moves_Å": 4.5, "film's_largest_move_Å": 1.9, "lesser_sites_passed": 2}, {"top_eV": 1.63, "neighbours_at_the_top_Å": "O 1.86, O 2.15, O 2.16, O 2.47", "next_site_eV": 1.18, "neighbours_there_Å": "O 1.95, O 2.07, O 2.09, O 2.14", "guest_moves_Å": 2.3, "film's_largest_move_Å": 0.7}, {"top_eV": 2.21, "top_is": "the highest point of a pull or a band, as no saddle converged", "neighbours_at_the_top_Å": "O 1.94, O 2.34, O 2.38, O 2.41, O 2.46", "next_site_eV": 0.78, "neighbours_there_Å": "O 1.86, O 1.98, O 2.05, O 2.33, O 2.41", "guest_moves_Å": 2.2, "film's_largest_move_Å": 1.9}, {"top_eV": 2.7, "neighbours_at_the_top_Å": "O 2.02, O 2.18, O 2.29, O 2.43, O 2.45", "next_site_eV": 1.89, "neighbours_there_Å": "O 2.00, O 2.09, O 2.17, O 2.33, O 2.69", "guest_moves_Å": 5.1, "film's_largest_move_Å": 1.7, "lesser_sites_passed": 4}, {"top_eV": 2.66, "neighbours_at_the_top_Å": "O 1.94, O 2.09, O 2.20, O 2.27", "next_site_eV": 1.04, "neighbours_there_Å": "O 1.88, O 2.31, O 2.32, O 2.42, Si 2.49, O 2.50", "guest_moves_Å": 4.3, "film's_largest_move_Å": 1.4, "lesser_sites_passed": 2}], "film's_bonds_changed_at_the_end": {"broken": {"Si–O": 3}, "made": {"Si–O": 2}}, "lasting_change_in_the_film_eV": 3.67}}}, "doubts": ["Some of these results are doubtful; see the notes after them."], "notes_on_the_results": {"doubts": ["In cell 2 the guest leaves the film damaged, so a lower way probably exists, which may be a collective one.", "At the highest top in cell 3, the program questions the state or energy in PBEsol (changed_orbitals).", "The highest top in cell 3 is the highest point of a pull or a band, as no saddle converged, so it's rough.", "In cell 4 the guest leaves the film damaged, so a lower way probably exists, which may be a collective one."]}, "run_times": ["further relaxations at one charge, in r²SCAN at the searches' cutoff, in our DFT code, 3 runs (109 atoms): 159 to 190 s each on one H200.", "a stretch of the search for hops, in r²SCAN at the searches' cutoff, in our DFT code, 16 runs (109 atoms): 53 to 4,243 s each on one H200.", "searches for saddles and their ends with a learned potential, and not DFT, 8 runs (109 atoms): 552 to 848 s each on one shared H100.", "saddles from proposed paths, in r²SCAN at the searches' cutoff, in our DFT code, 4 runs (109 atoms): 541 to 730 s each on one H200.", "bands that could complete a lower chain, in r²SCAN at the searches' cutoff, in our DFT code, 3 runs (109 atoms): 25 to 204 s each on one H100.", "single points in r²SCAN, with the search for lower states, in our DFT code, 15 runs (108 to 109 atoms): 39 to 1,398 s each on 8 vCPUs (AMD EPYC, Intel Xeon).", "single points in r²SCAN, then r²SCAN+rVV10, then PBEsol, with the search for lower states, in our DFT code, 11 runs (109 atoms): 181 to 1,086 s each on 8 vCPUs (AMD EPYC, Intel Xeon).", "single points in HSE06, then DD-PBE0, with the search for lower states, in our DFT code, 3 runs (109 atoms): 37 to 60 s each on one H200.", "single points in HSE06, then DD-PBE0, with the search for lower states, in our DFT code, 8 runs (109 atoms): 36 to 69 s each on one H100.", "relaxations of the film with the guest taken out, in r²SCAN at the searches' cutoff, in our DFT code, 4 runs (108 atoms): 164 to 318 s each on 4 vCPUs (AMD EPYC, Intel Xeon).", "further relaxations at one charge, in r²SCAN at the searches' cutoff, in our DFT code (109 atoms): 117 s on one H100."]}